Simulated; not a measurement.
{"formula": "Ti6Pd5Zn", "space_group": "Cmmm", "property": "orbital make-up of the electronic states", "method": {"name": "r²SCAN, with Löwdin's projections of the states", "program": "our DFT code", "known_error": "In our tests on 61 crystals, our DFT code and VASP agreed within 0.05 eV on a centre and 1 point on a share nine times in ten, but another choice of orbitals often changes a share by 10 to 60% of itself, and typically moves a centre by 0.1 eV, or by 0.3 for an early metal's d and 0.7 for a metal's p."}, "notes": ["Our DFT code projects the states on free atoms' orbitals, made orthogonal by Löwdin's method, and our own script averages over energy, so counts and shares are approximate.", "A shell's centre is the mean energy of the middle 80% of its filled states, over all its element's atoms, and its marks are the means around their 10% and 90% points. Its count includes its share of the bonds, so a formally empty shell has one too.", "In our tests against measurement (in arXiv:1505.05245 and arXiv:2007.11150), r²SCAN put the d states of Zn and Cd 1.6 to 3.2 eV too high.", "Energies are from the Fermi level, and states are counted down to −12 eV, or −17 for Ti 3d and Zn 3d. A shell may have gaps between its marks, so its centre is a mean and needn't be a level. Weight in a distant band can pull a mark far out, and the centre too.", "Densities of states are of both spins, and are converged to about 5%, except beside narrow peaks and in dips. Those at the Fermi level are averaged over about 0.1 eV, so beside a steep edge they take in its tail.", "The rest of the states lies in shells that aren't named, such as most elements' outer s, or in no orbital, as between the atoms. Most metals' empty p shells aren't projected on, so their neighbours' counts and shares take in part of that weight.", "The remaining notes are on the crystal's structure and ground state.", "r²SCAN can give a metal moments that are too large, or that the real one lacks, and can choose the wrong order."], "structure": {"cell": {"a": 3.983, "b": 11.973, "c": 7.764}, "sites": [["Ti", "4k", 0, 0, 0.2485], ["Ti", "8n", 0, 0.3331, 0.2494], ["Pd", "2b", 0.5, 0, 0], ["Pd", "4i", 0, 0.1669, 0], ["Pd", "4j", 0, 0.164, 0.5], ["Zn", "2c", 0.5, 0, 0.5]], "relaxed_in": "r²SCAN", "starting_structure": "a calculated one from the Alexandria database"}, "values": {"filled_shells": {"Ti 3d": {"electrons_per_atom": 2.9, "centre_eV": -1.7, "lower_mark_eV": -4.6, "upper_mark_eV": -0.2}, "Pd 4d": {"electrons_per_atom": 9.2, "centre_eV": -3.81, "lower_mark_eV": -5.0, "upper_mark_eV": -2.3}, "Zn 3d": {"electrons_per_atom": 9.9, "centre_eV": -7.33, "lower_mark_eV": -7.4, "upper_mark_eV": -7.2}}, "states_at_the_fermi_level_per_eV_per_atom": 0.84, "mean_states_per_eV_per_atom_in_ranges_from_the_fermi_level": {"−1.5 to 0 eV": 0.83, "−0.3 to 0 eV": 0.96, "0 to 0.3 eV": 0.78, "0 to 1.5 eV": 1.01}, "shares_at_the_fermi_level_percent": {"Ti 3d": 72, "Pd 4d": 12, "the rest": 15}, "states_at_the_fermi_level_per_eV_per_atom_of_its_element": {"Ti 3d": 1.2, "Pd 4d": 0.25, "Zn 3d": 0.023}}, "ground_state": {"method": "r²SCAN", "program": "our DFT code", "energy_above_hull_meV_per_atom": 47, "magnetic_order": "antiferromagnetic"}, "notes_on_the_results": {"notes": ["Within 1.5 eV of the Fermi level the density of states, per eV and atom and averaged over about 0.1 eV, is highest (1.26) at +0.95 eV. Within 1.5 eV of the Fermi level it is lowest (0.58) at the lower end of that range."]}, "run_times": {"this_property": ["Our DFT code, r²SCAN single point with density of states (12 atoms, 405 k-points, 2,601-point k-mesh for the density of states, spin-polarised): 7.0 min on 16 vCPUs (Intel Xeon)."]}}